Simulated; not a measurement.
{"formula": "TlSnBrF2", "space_group": "P2_1/m", "property": "Mössbauer parameters", "of": {"nucleus": "119Sn"}, "method": {"name": "r²SCAN+rVV10", "program": "dft", "known_error": "In our tests its isomer shifts missed 27 measured ones by 0.12 mm/s on average, and its splittings were typically a quarter off, and too large for tin(II)."}, "notes": ["The parameters are for atoms at rest. Velocities are for the γ ray of 23.87 keV. The splitting has the sign of eQVzz, for the excited level's tabulated quadrupole moment Q of −132 mb (Stone, IAEA, INDC(NDS)-0833, 2021).", "The isomer shift is against CaSnO₃ or SnO₂, from the density at the nucleus by a straight line that is fitted to the measured shifts of 27 sites. How well it ranks similar crystals hasn't been tested.", "Spin–orbit coupling is left out, which can move the gradients at and beside Tl and Sn. In our tests it moved some heavy elements' by next to nothing, and Bi's in Bi₂Se₃ by over half.", "The remaining notes are on the crystal's structure and ground state.", "Without spin–orbit coupling, the gap in r²SCAN+rVV10 of a halide of Tl or Pb is typically about 10% too narrow.", "With spin–orbit coupling a gap in r²SCAN+rVV10 is usually too narrow, so it needn't be nearer the real one than the gap without."], "caution": "The crystal's structure or ground state is in some doubt; see the notes after the results.", "structure": {"cell": {"a": 6.233, "b": 4.334, "c": 9.058, "beta": 101.3}, "sites": [["Tl", "2e", 0.1816, 0.25, 0.4254], ["Sn", "2e", 0.2059, 0.25, 0.9248], ["Br", "2e", 0.6053, 0.25, 0.2996], ["F", "2e", 0.9386, 0.25, 0.0562], ["F", "2e", 0.9537, 0.25, 0.7447]], "relaxed_in": "r²SCAN+rVV10", "starting_structure": "a calculated one from the Alexandria database"}, "values": {"sites": {"Sn": {"isomer_shift_mm_per_s": 3.57, "quadrupole_splitting_mm_per_s": 2.1, "Vzz_1e21_V_per_m2": -25.1, "asymmetry": 0.21, "Vzz_axis": "at 20° to its shortest bond (to F)"}}}, "ground_state": {"method": "r²SCAN+rVV10", "program": "dft", "energy_above_hull_meV_per_atom": 33, "magnetic_order": "none"}, "notes_on_the_results": {"notes": ["By Löwdin's projections, Sn's valence shell holds 1.78 s and 1.18 p electrons, of which the p orbital along the axis of Vzz holds 0.52 electrons, and the two across it 0.33 each on average. These counts move charge from anions to cations, so they compare only between sites with like neighbours, and to about 0.03 electron. In our tests an imbalance of under 0.2 electron followed the gradient poorly. In a few test crystals an s electron was worth about +3.6 mm/s of shift, and a p electron −0.4.", "The remaining notes are on the crystal's structure and ground state.", "The crystal's relaxation moved far from the starting structure."]}, "run_times": {"this_property": ["r²SCAN+rVV10 single point with electric field gradients (10 atoms, 168 k-points): 6 s on 16 vCPUs (AMD EPYC).", "r²SCAN+rVV10 single point (10 atoms, 168 k-points): 7 s on 16 vCPUs (AMD EPYC).", "Together these used 3.5 vCPU-minutes."]}}